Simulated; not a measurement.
{"fragment": "CH3", "formula": "CH3", "covered_by": "Al*, 24 in the cell, or 17.2 a nm²", "face": "Al₃Ta(110)", "about": "Part of a network of reactions for the thermal atomic layer deposition of Al3Ta on itself. The slab was cut from the crystal at rev-vdW-DF2's lattice (a = 3.846, c = 8.550 Å), and is 8.1 Å thick, with its lowest 57% of atoms held and Al outermost. In rev-vdW-DF2 it had the lowest surface energy of 23 endings of 9 low-index faces that aren't polar, each in its smallest cell, at chemical potentials midway between those of the film's equilibria with its two neighbouring solids. In rev-vdW-DF2's tests of this slab with Cl, CO and an adatom, a finer k-mesh than the energies' moved an energy of adsorption by up to 0.01 eV (0.7%), a wider cell (where the site was the same) by 0.01 eV (0.6%), and more held layers by 0.04 eV (2.3%), where the percentages are of those energies' mean size.", "method": "Plane-wave PAW DFT in our DFT code. rev-vdW-DF2 made the structures and vibrations, from starts that learned potentials proposed, and r²SCAN+rVV10, optB88-vdW and RPBE are single points on those structures. optB88-vdW is close kin to rev-vdW-DF2, so their agreement shows little. RPBE has no dispersion, so it binds large fragments too weakly, to the slab and to each other. A star marks what is adsorbed. Energies are electronic, with no zero-point energy unless they say so. PET-MAD ran with D3 dispersion. The slab is Al66Ta18, with its lowest 48 atoms held, in a cell of 1.40 nm² by 27.5 Å, with a dipole correction. Its k-mesh is 2×2 shifted for structures and 3×3 for energies, which are extrapolated from a Gaussian smearing of 0.2 eV. Each energy had a search for lower electronic states. rev-vdW-DF2's also tested for a magnet, and the other methods have spin only where it found one. In a bond or a structure the slab's atoms are marked (s) and the layer's (l), and z is from the slab's highest atom under the layer alone. Atoms count as bonded within 1.22 times the sum of their covalent radii plus 0.1 Å, and hollows of different stacking aren't told apart. Wavenumbers are with the slab held still, so by the reduced mass the stretch of a bond to one of its atoms is too low, by up to about half where that atom is much the lighter. The layer is held still too, so the stretch of a heavy atom's bond to one of its light atoms can be several times too low. The layer serves as the surface. Its atoms stay near their places in the lowest arrangement found in which all touch the slab, and none of the slab's moves by over about 1.8 Å. Each energy is taken against that layer alone. Whatever the equation names is added to the whole layer. Whether such a layer would form, or last at a process's temperature, isn't tested here.", "the_layer_alone_in_rev-vdW-DF2": {"copies_by_their_bonds": {"Al to 1 Al": 12, "Al to 5 Al": 6, "Al to 4 Al and 1 Ta": 6}, "contacts_of_bonding_length_between_copies": {"Al–Al": 72}}, "known_errors": ["Against 9 binding energies of H, O and small molecules on Ru, Rh and Ir, derived from measurements, the mean absolute error was 0.33 eV (29% of the mean size) in rev-vdW-DF2, 0.49 (43%) in r²SCAN+rVV10, 0.33 (29%) in optB88-vdW and 0.29 (25%) in RPBE. In rev-vdW-DF2, all of them were too strong. RPBE's error is mostly that of NH₃ and two alkanes, which it binds too weakly or not at all. In rev-vdW-DF2, 7 differences between them of over 0.2 eV (0.61 on average) were 25% off, and 100% had the right sign. So rev-vdW-DF2 missed our pass mark (0.2 eV and 25%, with differences under 50% off and 85% right in sign). Trends between faces are barely tested. No measured case had a halogen, a precursor or a large ligand, or was on Mo or a compound.", "That check is of clean faces. Among spectators only two values were checked, water's binding among O on Ru and CO's barrier to burning among O on Rh (with 0.44 of a layer, against the measured 0.5), and the mean absolute error was 0.18 eV (20% of the mean size) in rev-vdW-DF2, 0.33 (37%) in r²SCAN+rVV10, 0.18 (21%) in optB88-vdW and 0.27 (30%) in RPBE. These are too few for a pass.", "A lower arrangement may exist. A fragment that is no step's reactant has seldom had such a start.", "Of 161 random states and tops on covered faces, a search twice as long from another seed found one lower by over 0.1 eV for 29 (18%), by 1.12 eV at most, and only a higher one for 25. It found one for 1 of the 2 that had none.", "In 14 random cases with no spin in the narrower cells, VASP's r²SCAN+rVV10 gave the saddles' heights over their two ends within 0.008 eV of this program's on average (1.0% of their mean size), and 0.04 eV at worst."], "search": "The learned potential PET-MAD relaxed 32 starts, and then 16 changes to the lowest. Another learned potential relaxed the lowest again, with more starts. DFT relaxed 3 of the proposed structures.", "reaction": "CH3(g) → CH3*", "its_energy_eV": {"covered": {"rev-vdW-DF2": -1.89, "r²SCAN+rVV10": -1.55, "optB88-vdW": -1.98, "RPBE": -1.52, "range": "0.46 eV, 27% of their mean size (0.43 eV without RPBE)", "signs": "agree"}, "clean": {"rev-vdW-DF2": -2.13, "r²SCAN+rVV10": -1.94, "optB88-vdW": -2.14, "RPBE": -1.8}}, "rise_from_the_clean_face_eV": {"rev-vdW-DF2": 0.23, "r²SCAN+rVV10": 0.38, "optB88-vdW": 0.16, "RPBE": 0.28, "range": "0.22 eV, 84% of their mean size (0.22 eV without RPBE)", "signs": "agree"}, "in_rev-vdW-DF2": {"bonded": "C to 1 Al", "bonded_on_the_clean_face": "C to 1 Al", "bonds_to_the_slab_Å": {"C1–Al(l)": [1.99]}, "own_bonds_Å": {"C1–H2": 1.1, "C1–H3": 1.1, "C1–H4": 1.1}, "bader_charge_e": -0.72, "bader_charges_e": {"C1": -0.71, "H2": -0.01, "H3": -0.0, "H4": -0.01}, "work_function_eV": {"the_layer_alone": 4.35, "with_it": 4.41}, "structure_Å": "C1 0.00 0.00 5.29; H2 -0.94 0.56 5.43; H3 -0.01 -0.86 5.98; H4 0.84 0.65 5.57; Al(l) 0.22 -0.66 3.43"}, "notes_on_the_results": {"doubts": ["CH3* moves an atom of the slab or the layer by 0.88 Å, so it doesn't simply lie on the face as that was cut."]}, "run_times": ["a search for a fragment's layers with the learned potential PET-MAD (114 atoms): 2,377 s on 16 vCPUs (AMD EPYC).", "anneals by molecular dynamics, and relaxations with a learned potential, and not DFT (108 atoms): 143 s on one shared H100.", "relaxations with a learned potential, and not DFT, 2 runs (108 to 112 atoms): 1 to 8 s each on one shared H100.", "rev-vdW-DF2 relaxation of a slab in our DFT code, 5 runs (108 to 112 atoms): 69 to 1,216 s each on 16 vCPUs (AMD EPYC, Intel Xeon).", "rev-vdW-DF2 single point on a slab in our DFT code, with a search for lower electronic states, 4 runs (108 to 112 atoms): 64 to 701 s each on 16 vCPUs (AMD EPYC, Intel Xeon).", "a search for a fragment's poses with the learned potential PET-MAD (112 atoms): 172 s on 16 vCPUs (Intel Xeon).", "r²SCAN+rVV10 single point on a slab in our DFT code, with a search for lower electronic states, 2 runs (108 to 112 atoms): 146 to 353 s each on 16 vCPUs (AMD EPYC, Intel Xeon).", "optB88-vdW single point on a slab in our DFT code, with a search for lower electronic states, 2 runs (108 to 112 atoms): 74 to 171 s each on 16 vCPUs (Intel Xeon).", "RPBE single point on a slab in our DFT code, with a search for lower electronic states, 2 runs (108 to 112 atoms): 65 to 95 s each on 16 vCPUs (AMD EPYC, Intel Xeon).", "rev-vdW-DF2 force constants of an adsorbate by finite differences in our DFT code (112 atoms): 365 s on 16 vCPUs (AMD EPYC)."]}